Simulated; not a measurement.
{"material": "amorphous Nb₅₅Si₄₅ oxide", "nominal_atomic_percent": {"Nb": 16.79, "O": 69.47, "Si": 13.74}, "how_its_cells_were_made": "The learned potential PET-MAD-S 1.6 cooled 6 melts of about 99 atoms (starting temperature 4000 to 4300 K) at 87 to 94 K/ps, with its pressure corrected to DFT's, to 45% of their starting temperature, and then to 300 K in a few ps. VASP, in r²SCAN+rVV10 without spin, then relaxed each glass's atoms and volume at 0 K. Springs kept the hot anions from pairing. So fast a quench leaves more disorder than a real glass has, and the composition may really crystallise or unmix.", "cell": "Number 1 of 6. One cell's values scatter about the glass's.", "atoms_in_the_cell": {"Nb": 16, "O": 68, "Si": 14}, "structure": {"method": "A learned potential's quench, last relaxed in r²SCAN+rVV10 by our DFT code.", "cubic_cell_side_angstrom": 11.311, "positions_angstrom": {"Nb": [[2.35, 0.39, 2.53], [8.99, 0.64, 10.95], [9.29, 8.54, 9.81], [11.22, 9.29, 4.47], [11.1, 10.19, 7.46], [5.46, 4.41, 0.44], [3.43, 9.09, 4.1], [4.89, 5.64, 3.84], [2.83, 0.89, 8.51], [6.45, 5.51, 8.36], [3.89, 3.51, 6.45], [8.25, 10.0, 6.33], [7.42, 0.56, 3.28], [1.78, 8.06, 9.29], [2.13, 5.99, 0.68], [5.13, 11.28, 6.22]], "O": [[7.65, 4.22, 9.12], [9.13, 9.92, 8.32], [1.42, 1.93, 3.05], [0.95, 0.13, 8.15], [7.51, 8.28, 6.26], [2.47, 2.95, 5.27], [10.35, 7.46, 11.08], [5.99, 6.78, 4.84], [4.88, 10.01, 4.77], [1.0, 9.72, 6.14], [4.96, 2.63, 0.02], [9.2, 2.46, 10.48], [4.72, 0.57, 9.01], [6.43, 1.64, 1.99], [4.88, 1.93, 6.4], [5.96, 9.59, 9.57], [7.29, 3.86, 0.4], [8.19, 10.38, 4.57], [3.25, 0.04, 6.91], [7.31, 0.48, 10.03], [3.02, 5.31, 6.51], [0.41, 5.2, 0.42], [8.26, 7.29, 9.22], [1.42, 9.38, 10.64], [7.04, 10.29, 2.25], [10.71, 11.11, 10.57], [1.07, 11.03, 1.3], [2.66, 11.01, 4.17], [9.87, 0.23, 6.39], [10.93, 11.09, 4.03], [3.34, 7.76, 5.48], [3.29, 7.57, 0.6], [11.19, 8.69, 8.75], [10.15, 8.27, 3.29], [0.65, 4.3, 3.81], [6.13, 0.75, 4.51], [2.08, 0.61, 10.34], [5.67, 5.19, 2.22], [5.6, 5.49, 10.33], [1.09, 6.53, 5.09], [8.91, 1.51, 4.12], [3.39, 4.71, 0.78], [5.05, 4.18, 4.93], [5.25, 11.31, 0.18], [1.3, 6.53, 2.36], [5.74, 8.55, 0.83], [3.58, 9.81, 2.09], [5.19, 4.39, 7.73], [4.36, 7.69, 2.98], [3.04, 5.37, 3.7], [7.48, 5.74, 6.75], [1.71, 7.37, 7.52], [2.86, 2.65, 8.04], [1.53, 8.82, 3.71], [3.85, 1.31, 1.96], [11.25, 2.15, 5.2], [9.38, 5.09, 10.8], [8.86, 0.69, 1.37], [1.87, 6.44, 10.09], [5.59, 7.23, 8.3], [8.25, 9.43, 11.29], [10.04, 8.97, 6.02], [7.85, 7.79, 2.07], [6.94, 11.25, 6.9], [3.53, 8.72, 9.08], [5.06, 9.58, 7.16], [8.52, 6.56, 4.36], [9.73, 6.02, 1.98]], "Si": [[7.44, 6.83, 5.55], [5.06, 8.74, 8.5], [5.82, 11.15, 9.97], [2.31, 6.71, 6.2], [1.44, 5.7, 3.73], [5.17, 1.37, 1.03], [8.39, 3.88, 10.52], [4.28, 8.45, 1.5], [10.19, 0.96, 4.93], [9.05, 7.14, 2.93], [7.24, 9.04, 1.26], [1.13, 2.85, 4.37], [0.99, 10.9, 10.99], [10.3, 5.97, 0.45]]}}, "density": {"method": "The volume that VASP's r²SCAN+rVV10 gave after the learned potential's quench.", "known_error": "It was 4% from the measured density (root mean square) in 45 oxide glasses and dense films.", "g_per_cm3": 3.41}, "thermal_conductivity": {"method": "Calculated by the harmonic theory of Allen and Feldman, in r²SCAN+rVV10 without spin, by our plane-wave PAW DFT code. That relaxed the cell's atoms again at its volume, to 0.003 eV/Å, and found its force constants by perturbation theory, at 500 eV and Γ. They were interpolated to 4×4×4 wavevectors, with the long-ranged forces of the Born charges. A mode's diffusivity sums its couplings to the others by the heat flux, and we gave that sum's delta function a Gaussian's standard deviation of 1.3 meV, which is four spacings of the lower half of the modes. The modes have Bose–Einstein statistics, and the structure is frozen at every temperature. Anharmonicity, the long free paths of sound waves, any electrons' heat and a film's interfaces are left out.", "known_error": "It usually reads low, and it failed its check on films. For about 55 bulk oxide glasses at room temperature, it gave a median 0.8 of the measured value, and 0.65 to 1.1 for eight in ten. About a quarter of those were measured as diffusivities, which we multiplied by our own heat capacities. For 19 oxide and nitride films the median was 0.8 too, but that range was 0.5 to 1.6, and it predicted the changes between one laboratory's films no better than assuming none. In–Zn and In–Ga–Zn oxides read 0.45 to 0.75, and no oxide of Hf or Zr could be checked. Other temperatures are nearly unchecked, and the cold values can be much lower still, as Si₃N₄'s was at 100 K.", "at_300_k_w_per_m_k": 0.719, "along_x_y_and_z_at_300_k_w_per_m_k": [0.727, 0.696, 0.735], "by_temperature_w_per_m_k": {"100 K": 0.376, "150 K": 0.51, "200 K": 0.602, "250 K": 0.669, "300 K": 0.719, "400 K": 0.788, "500 K": 0.831, "600 K": 0.859}}, "dielectric_response": {"method": "Perturbation theory in r²SCAN+rVV10 by our DFT code, on a shifted 2×2×2 mesh, with the ions' part from the harmonic modes at Γ. One soft mode can dominate that part in a cell.", "known_error": "These weren't themselves checked against measurements. In 356 oxide cells both constants were a median 2% above those of a method in VASP, whose static constant erred by about 25% against measured oxides. That one was 1.6 to 1.8 times too high for five of nine films with much La or Zr, and only 0.4 to 0.6 of the four highest measured constants, those of Nb₂O₅, SrTa₂O₆, LaLuO₃ and a bismuth borate.", "electronic_dielectric_constant": 3.33, "static_dielectric_constant": 10.9, "mean_born_charges_e": {"Nb": 5.53, "O": -2.1, "Si": 3.87}}, "run_times": ["r²SCAN+rVV10 relaxation, perturbation theory with a field and Allen–Feldman sums in our DFT code (98 atoms): 505 s on 16 vCPUs (AMD EPYC)."]}